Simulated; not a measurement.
{"formula": "MgFeGe", "space_group": "Pnma", "property": "plasma frequency and Fermi velocity", "method": {"name": "r²SCAN", "program": "The DFT code and BoltzTraP2 26.3.1", "known_error": "In our tests on 28 metals, its plasma frequencies missed the measured ones by 13% in the median and were mostly too high, most of all in the magnets Fe and FeSn, at 1.7 and 2.6 times the measured."}, "notes": ["BoltzTraP2 interpolated the bands from 3069 irreducible k-points. The sums over the Fermi surface are at 300 K, without spin–orbit coupling, averaged over magnetic domains. The plasma frequency is Drude's, unscreened. All electrons are taken to have one mean free path λ, which isn't calculated. Correlations that make electrons heavier are left out.", "These are the figures of the magnetic order that is given, and can change much with that order.", "The remaining notes are on the crystal's structure and ground state.", "r²SCAN puts the magnetic metals Cr, Fe and Co too low in energy beside many of their compounds, so one that has been made can seem unstable, most of all where that element is among its competing phases.", "r²SCAN can give a metal moments that are too large, or that the real one lacks, and can choose the wrong order."], "caution": "The crystal's structure or ground state is in some doubt; see the notes after the results.", "structure": {"cell": {"a": 6.74, "b": 3.963, "c": 7.305}, "sites": [["Mg", "4c", 0.0183, 0.25, 0.1756], ["Fe", "4c", 0.1244, 0.25, 0.5495], ["Ge", "4c", 0.2698, 0.25, 0.8712]], "relaxed_in": "r²SCAN", "starting_structure": "a guess, made by putting other elements into another crystal's structure, and relaxing or resizing it with learned potentials"}, "values": {"plasma_frequency_eV": 1.64, "rms_fermi_velocity_1e5_m_per_s": 2.4, "resistivity_times_mean_free_path_1e-16_ohm_m2": 48.1, "lowest_plasma_frequency_eV": 1.54, "highest_plasma_frequency_eV": 1.74, "resistivity_times_mean_free_path_along_best_axis_1e-16_ohm_m2": 45.6, "resistivity_times_mean_free_path_along_worst_axis_1e-16_ohm_m2": 51.4}, "ground_state": {"method": "r²SCAN", "program": "dft", "energy_above_hull_meV_per_atom": 104, "magnetic_order": "antiferromagnetic"}, "notes_on_the_results": {"notes": ["The plasma frequency is 1.74 eV along a, 1.62 along b and 1.54 along c, with a root mean square of 1.64. On their own k-mesh, these sums have 0.29 states per eV and atom at the Fermi level.", "The resistivity times λ is 45.6 × 10⁻¹⁶ Ω m² along a, 47.7 along b and 51.4 along c, with a harmonic mean of 48.1.", "The remaining notes are on the crystal's structure and ground state.", "Another structure of this formula, one built by analogy with a form of MgCoGe, in space group P4/nmm, lies 61 meV per atom below the crystal.", "In its magnetic order, a distortion strains the crystal by up to 2.7% and shifts atoms by up to 0.09 Å, which is averaged out in the structure that is given."]}, "run_times": {"this_property": ["r²SCAN single point with band energies, 17 runs (24 atoms, 250 k-points, spin-polarised): from 37 s (bands at 63 k-points) to 5.4 min (bands at 320 k-points) on 16 vCPUs, summing to 48 min.", "BoltzTraP2, band interpolation and Boltzmann transport, 5 runs (24 atoms, 16 bands): from 4 s (63 irreducible k-points) to 52 s (3,069 irreducible k-points) on 4 vCPUs (AMD EPYC), summing to 73 s.", "Together these used 13 vCPU-hours."]}}